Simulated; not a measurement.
{"formula": "Ni2PdTe2", "space_group": "C2/c", "property": "plasma frequency and Fermi velocity", "method": {"name": "r²SCAN", "program": "The DFT code and BoltzTraP2 26.3.1", "known_error": "In our tests on 28 metals, its plasma frequencies missed the measured ones by 13% in the median and were mostly too high, most of all in the magnets Fe and FeSn, at 1.7 and 2.6 times the measured."}, "notes": ["BoltzTraP2 interpolated the bands from 865 irreducible k-points. The sums over the Fermi surface are at 300 K, without spin–orbit coupling. The plasma frequency is Drude's, unscreened. All electrons are taken to have one mean free path λ, which isn't calculated. Correlations that make electrons heavier are left out.", "The remaining notes are on the crystal's structure and ground state.", "The crystal's structure is within 0.1 Å of space group Ibam."], "caution": "The crystal's structure or ground state is in some doubt; see the notes after the results.", "structure": {"cell": {"a": 8.377, "b": 10.272, "c": 5.517, "beta": 131.05}, "sites": [["Ni", "8f", 0.1801, 0.1135, 0.1821], ["Pd", "4e", 0, 0.5004, 0.25], ["Te", "8f", 0.2126, 0.1432, 0.7125]], "relaxed_in": "r²SCAN", "starting_structure": "a calculated one from the Alexandria database"}, "values": {"plasma_frequency_eV": 4.24, "rms_fermi_velocity_1e5_m_per_s": 4.46, "resistivity_times_mean_free_path_1e-16_ohm_m2": 12.7, "lowest_plasma_frequency_eV": 3.09, "highest_plasma_frequency_eV": 4.97, "resistivity_times_mean_free_path_along_best_axis_1e-16_ohm_m2": 9.18, "resistivity_times_mean_free_path_along_worst_axis_1e-16_ohm_m2": 21.5}, "ground_state": {"method": "r²SCAN", "program": "dft", "energy_above_hull_meV_per_atom": 117, "magnetic_order": "none"}, "notes_on_the_results": {"notes": ["The plasma frequency is 4.97 eV along c, 4.44 along b and 3.09 normal to the bc plane, with a root mean square of 4.24. On their own k-mesh, these sums have 0.62 states per eV and atom at the Fermi level.", "The resistivity times λ is 9.18 × 10⁻¹⁶ Ω m² along c, 12.5 along b and 21.5 normal to the bc plane, with a harmonic mean of 12.7.", "The remaining notes are on the crystal's structure and ground state.", "Another structure of this formula, one built by analogy in space group I4/mmm, lies 54 meV per atom below the crystal."]}, "run_times": {"this_property": ["r²SCAN single point with band energies, 5 runs (10 atoms, 252 k-points): from 17 s (bands at 128 k-points) to 67 s (bands at 865 k-points) on 16 vCPUs (Intel Xeon), summing to 2.7 min.", "BoltzTraP2, band interpolation and Boltzmann transport, 3 runs (10 atoms, 7 bands): from 4 s (329 irreducible k-points) to 6 s (865 irreducible k-points) on 4 vCPUs (AMD EPYC), summing to 15 s.", "Together these used 44 vCPU-minutes."]}}